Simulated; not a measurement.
{"conductor": "Ir (fcc)", "boundary": "Σ99 (557)[1-10] symmetric tilt boundary", "disorientation_deg": 62.6, "series": ["The resistance of grain boundaries in Ir (fcc): symmetric tilt about [1-10]", "The resistance of the Σ99 (557)[1-10] symmetric tilt boundary in cubic conductors"], "method": "Landauer transmission at zero bias between two semi-infinite perfect crystals, from plane-wave PAW DFT in our DFT code, in r²SCAN, PBEsol, LAK (the meta-GGA of Lebeda, Aschebrock and Kümmel) and PBEsol+SOC (with spin–orbit coupling), all on one structure. The junction's potential comes from a slab of 124 atoms, with about 15 Å or more of each crystal, k-points that span 38 Å or more, a Gaussian smearing of 0.1 eV and no search for lower electronic states. The program then solved that slab again with Fermi–Dirac occupations at 300 K, on k-points that it chose for an error of 1% in the resistance (351 inequivalent ones in r²SCAN, where the table of runs counts the first run's). Each crystal's potential comes from a bulk run of its own. The plane waves fade out smoothly around 570 eV in r²SCAN, 330 eV in PBEsol, 570 eV in LAK and 330 eV in PBEsol+SOC. The conductance per area, G, is averaged over the electrons' energies at 300 K, with the atoms at rest, and is summed over 317 inequivalent k-points in r²SCAN, which the program refined. With G₁ and G₂ the perfect crystals' ballistic conductances, the specific resistance is 1/G − (1/G₁ + 1/G₂)/2, a formula that takes the arriving electrons' directions to be randomised. 1 fΩ m² is 10⁻¹⁵ Ω m².", "structure_found_by": "The clean boundary is flat, ordered and at 0 K. 6,288 trials on interatomic potentials, ranked by the learned potential PET-MAD, proposed its forms. r²SCAN relaxed the best in a periodic bicrystal, whose boundaries are about 12 Å apart, and this is the lowest that ended soundly, or the simplest that ties with it. It was then set between two perfect crystals at r²SCAN's lattice, which were held at the offset of that bicrystal's grains, and r²SCAN relaxed the 18 Å between them again, in a slab with about 7 Å or more of each.", "tests": "On 15 ordered grain boundaries in 11 conductors, 25 Å of each crystal in the slab changed the resistance by at most 0.5%. Relaxing a region about 10 Å thicker around each of those boundaries changed its resistance by at most 2%. As a second code, SIESTA with TBtrans repeated 200 of our smaller ordered boundaries in PBEsol, on the same structures and by the same formula. Of those, 95 had a guest, and 183 were drawn at random. It gave no result on 2 more. Our DFT code's whole resistance differed from SIESTA's by a median 1.3%, and by at most 20%.", "lab_check": "This method missed its lab check. As a share of what measured polycrystals show for each boundary crossed, which is itself uncertain by up to twofold, the median resistance of clean coincidence boundaries was about 90% in Al, 20% in Cu and 20% in Ni. Against less certain measurements it was about 50% in Au and 80% in Mo. Aluminium's coherent twin resisted 9 times as much as in its one measurement, in each of two programs. Earlier studies by this method missed too, as real boundaries in bulk metals resisted more than the calculated ones.", "doubts": ["Some of these results are doubtful; see the notes after them."], "results": {"r²SCAN": {"specific_resistance_fOhm_m2": 0.568, "conductance_per_fOhm_m2": 0.918, "perfect_crystal's_ballistic_conductance_per_fOhm_m2": 1.92, "percent_of_channels_reflected": 52.2, "program's_estimate_of_the_k_sum's_error_in_the_conductance_percent": 0.8}, "PBEsol": {"specific_resistance_fOhm_m2": 0.551, "conductance_per_fOhm_m2": 0.938, "perfect_crystal's_ballistic_conductance_per_fOhm_m2": 1.94, "percent_of_channels_reflected": 51.7, "program's_estimate_of_the_k_sum's_error_in_the_conductance_percent": 0.7}, "LAK": {"specific_resistance_fOhm_m2": 0.596, "conductance_per_fOhm_m2": 0.8885, "perfect_crystal's_ballistic_conductance_per_fOhm_m2": 1.89, "percent_of_channels_reflected": 52.9, "program's_estimate_of_the_k_sum's_error_in_the_conductance_percent": 0.8}, "PBEsol+SOC": {"specific_resistance_fOhm_m2": 0.594, "conductance_per_fOhm_m2": 0.8809, "perfect_crystal's_ballistic_conductance_per_fOhm_m2": 1.85, "percent_of_channels_reflected": 52.3, "program's_estimate_of_the_k_sum's_error_in_the_conductance_percent": 0.8}}, "range_across_methods_as_percent_of_their_mean": 7.8, "resistivity_that_one_such_boundary_across_a_line_every_10_nm_would_add_uOhm_cm": {"r²SCAN": 5.68, "PBEsol": 5.51, "LAK": 5.96, "PBEsol+SOC": 5.94}, "copper_calculated_likewise": {"boundary": "Σ99 (557)[1-10] symmetric tilt boundary", "specific_resistance_fOhm_m2": {"r²SCAN": 0.116, "PBEsol": 0.116, "LAK": 0.119}, "this_boundary's_over_that": {"r²SCAN": 4.9, "PBEsol": 4.8, "LAK": 5.0}}, "the_boundary": {"about": "In r²SCAN, for the clean boundary in the periodic bicrystal. A bond joins atoms within 3.28 Å. An atom is disturbed if its neighbours lie, as a root mean square, over a tenth of the shortest bond from their places in either grain.", "lattice_constants_A": [3.845, 3.845, 3.845], "energy_J_m2": 1.514, "excess_volume_A3_per_A2": 0.25, "repeat's_area_A2": 36.8, "the_boundary's_plane_is": "no mirror or glide plane", "disturbed_atoms_per_nm2": 35.4, "net_bonds_missing_per_nm2": 16.3, "shortest_distances_A": {"bicrystal": {"Ir–Ir": 2.57}, "bulk": {"Ir–Ir": 2.72}}}, "its_electrons": {"method": "r²SCAN", "percent_reflected_at_0.15_eV_below_the_Fermi_level_at_it_and_0.15_eV_above": [52, 52, 52], "least_and_most_Bader_charge_e": {"between_the_crystals": {"Ir": [-0.06, 0.04]}, "in_the_lower_crystal": {"Ir": 0.0}}}, "structure": {"repeat_in_the_plane_A": [[2.7188, 0.0, 0.0], [-1.3594, 13.5259, 0.0]], "lower_crystal": {"fills_the_heights_below_A": 2.712, "vectors_A": [[-2.7188, 0.0, 0.0], [-1.3594, -13.5259, 0.0], [-1.3594, -2.3226, 0.3864]], "atoms_A": [["Ir", 1.359, 9.552, 5.996]]}, "atoms_between_A": [["Ir", 1.359, 1.082, 2.916], ["Ir", 1.359, 12.29, 3.278], ["Ir", 0.0, 9.965, 3.668], ["Ir", 1.359, 7.639, 4.073], ["Ir", 0.0, 5.316, 4.443], ["Ir", 1.359, 2.989, 4.851], ["Ir", 0.0, 0.676, 5.239], ["Ir", 0.0, 11.879, 5.583], ["Ir", 1.359, 9.549, 5.983], ["Ir", 0.0, 7.216, 6.397], ["Ir", 1.359, 4.909, 6.748], ["Ir", 0.0, 2.592, 7.189], ["Ir", 1.359, 0.261, 7.546], ["Ir", 1.359, 11.474, 7.874], ["Ir", 0.0, 9.14, 8.27], ["Ir", 1.359, 6.802, 8.736], ["Ir", 0.0, 4.5, 9.064], ["Ir", 1.359, 2.185, 9.516], ["Ir", 1.359, 13.453, 9.927], ["Ir", 0.0, 11.15, 10.135], ["Ir", 1.359, 8.702, 10.53], ["Ir", 0.0, 6.456, 11.19], ["Ir", 1.359, 4.123, 11.309], ["Ir", 1.359, 1.11, 11.989], ["Ir", 1.359, 12.251, 12.35], ["Ir", 0.0, 9.921, 12.366], ["Ir", 0.0, 3.044, 13.258], ["Ir", 1.359, 5.572, 13.512], ["Ir", 0.0, 7.805, 13.928], ["Ir", 1.359, 10.116, 14.528], ["Ir", 0.0, 12.505, 14.699], ["Ir", 0.0, 1.235, 15.144], ["Ir", 1.359, 3.556, 15.512], ["Ir", 0.0, 5.865, 15.879], ["Ir", 1.359, 8.19, 16.294], ["Ir", 0.0, 10.566, 16.756], ["Ir", 1.359, 12.853, 17.063], ["Ir", 1.359, 1.649, 17.434], ["Ir", 0.0, 3.974, 17.844], ["Ir", 1.359, 6.288, 18.207], ["Ir", 0.0, 8.614, 18.59], ["Ir", 1.359, 10.942, 19.043], ["Ir", 0.0, 13.265, 19.386], ["Ir", 0.0, 2.059, 19.746], ["Ir", 1.359, 4.384, 20.163], ["Ir", 0.0, 6.703, 20.533]], "upper_crystal": {"fills_the_heights_above_A": 20.738, "vectors_A": [[2.7188, 0.0, 0.0], [1.3594, 13.5259, 0.0], [1.3594, 2.3226, 0.3864]], "atoms_A": [["Ir", 0.0, 3.974, 17.84]]}}, "notes_on_the_results": {"doubts": ["Few or none of the search's random starts led straight to this form, so a lower one may well exist.", "In PBEsol+SOC: the program didn't reach its target for the k-points."]}, "run_times": ["r²SCAN relaxation between two leads, in our DFT code (82 atoms): 18 s on one H200.", "r²SCAN transmission in our DFT code (124 atoms): 2,877 s on one H200.", "PBEsol transmission in our DFT code (124 atoms): 626 s on one H100.", "LAK transmission in our DFT code (124 atoms): 2,916 s on one H200.", "PBEsol+SOC transmission in our DFT code (124 atoms): 1,756 s on one H200."]}